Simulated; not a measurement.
{"formula": "NiTeO4", "space_group": "Imma", "property": "lattice thermal conductivity", "of": {"temperature_K": 300}, "method": {"name": "the phonons' Boltzmann equation with three-phonon, four-phonon and isotope scattering but none by spins, and wave-like tunnelling between branches, on forces from r²SCAN+U", "program": "The DFT code, phono3py 4.13 and FourPhonon 1.3, with our own scripts for the force constants", "known_error": "In our test of r²SCAN near 300 K on 44 crystals that are bonded in three dimensions, it lay typically 13% above single crystals' measured values and 50% above polycrystals', and one in ten was off by a factor of 2. None of those was a metal or a magnet, or held hydrogen."}, "notes": ["The conductivity is a mean over directions, for the perfect lattice as it is at 0 K, whether or not that survives to this temperature.", "The force constants were fitted to the forces in 58 randomly displaced supercells, with Born charges found by perturbation theory with PBEsol+U, on the crystal as relaxed in that, with a U of 6.2 eV on Ni.", "The forces are those of the antiferromagnetic state that was calculated, at 0 K. Heat that the spins carry is left out, and so is their scattering of phonons. That scattering would lower the lattice's part, above all where the spins are disordered. In our test at 300 K, MnF₂, MnO and MnTe, and NiO and Fe₂O₃ with a U, came out at 0.7 to 1.4 times their measured conductivities, but Cr₂O₃ at 3.4 times.", "The strongest bonds set the cubic forces' share, which says little of a loosely held atom.", "The carriers' medians are weighted by the heat that each mode carries, and that of the free path needn't be the product of the other two. These medians follow whichever modes still carry the heat, so more scattering can raise them.", "The carriers' speed along a direction is only its part that way, and the figures that name no direction are of the mean.", "Branches are counted from the lowest at each wavevector.", "The phonons' mesh has 810 wavevectors, and a listed mode's share of the heat is that of all its equivalent wavevectors together. The modes nearest Γ also stand for the longer waves that the mesh misses, so their shares, and those of the lowest frequencies, depend on the mesh.", "Tunnelling between branches is in the conductivity, and is left out of the shares of the heat and of the medians.", "The crystal is taken as perfectly ordered, and any mixing of its elements on one kind of site, as in a solid solution, would usually lower the conductivity, and greatly if their masses differ widely.", "An element's sites are numbered in the order in which the structure lists them.", "The heat capacity and the diffusivity too are the vibrations' alone.", "Wavevectors q are in the reciprocal axes of the conventional cell.", "The values leave out spin–orbit coupling.", "The remaining notes are on the crystal's structure and ground state.", "In our tests on oxides of divalent Mn or Ni, the gap in r²SCAN with a U was mostly too narrow, by up to 1.8 eV.", "r²SCAN+U can choose the wrong magnetic order, or give one to a crystal that really has none."], "caution": "The crystal's structure or ground state is in some doubt; see the notes after the results.", "values": {"conductivity_W_per_m_K": 15, "conductivity_by_axis_W_per_m_K": {"a": 12, "b": 22, "c": 10}, "isotopically_pure_conductivity_W_per_m_K": 15, "conductivity_in_100_nm_grains_W_per_m_K": 8.3, "conductivity_by_axis_within_one_100_nm_grain_W_per_m_K": {"a": 6.3, "b": 12, "c": 6.3}, "frequency_below_which_heat_is_carried_in_100_nm_grains_cm-1": {"50%": 84, "90%": 189}, "percent_of_heat_by_the_lowest_three_branches_in_100_nm_grains": 73, "lattice_thermal_diffusivity_mm2_per_s": 6.3, "isochoric_heat_capacity_MJ_per_m3_K": 2.33, "heat_carriers": {"median_free_path_nm": 55, "median_speed_km_per_s": 3.2, "median_lifetime_ps": 18, "percent_of_heat_capacity_that_carries_half_the_heat": 1.6}, "heat_carriers_along_the_best_direction": {"median_speed_km_per_s": 3.7, "median_lifetime_ps": 17, "percent_of_heat_capacity_that_carries_half_the_heat": 0.85}, "heat_carriers_along_the_worst_direction": {"median_speed_km_per_s": 2.2, "median_lifetime_ps": 17, "percent_of_heat_capacity_that_carries_half_the_heat": 0.93}, "frequency_below_which_heat_is_carried_cm-1": {"50%": 66, "90%": 148}, "percent_of_heat_by_frequency_cm-1": {"0 to 25": 5, "25 to 50": 28, "50 to 75": 23, "75 to 100": 19, "100 to 125": 10, "125 to 150": 5, "150 to 175": 3, "175 to 200": 1, "200 to 225": 0, "over 225": 5}, "percent_of_heat_by_branch": {"1": 22, "2": 31, "3": 30, "4": 2, "5": 3, "6": 4, "7 to 36": 7}, "modes_that_carry_the_most_heat": [{"branch": 3, "at": "q = (1/9, 0, 0)", "equivalent_wavevectors": 2, "frequency_cm-1": 27, "speed_km_per_s": 4.3, "lifetime_ps": 310, "percent_of_heat": 4.2}, {"branch": 3, "at": "q = (0, 1/9, 0)", "equivalent_wavevectors": 2, "frequency_cm-1": 43, "speed_km_per_s": 6.8, "lifetime_ps": 100, "percent_of_heat": 3.4}, {"branch": 3, "at": "q = (1/9, 1/9, 0)", "equivalent_wavevectors": 4, "frequency_cm-1": 48, "speed_km_per_s": 6.4, "lifetime_ps": 50, "percent_of_heat": 2.7}, {"branch": 1, "at": "q = (1/9, 1/9, 0)", "equivalent_wavevectors": 4, "frequency_cm-1": 28, "speed_km_per_s": 3.3, "lifetime_ps": 160, "percent_of_heat": 2.4}, {"branch": 3, "at": "q = (0, 1/9, 1/5)", "equivalent_wavevectors": 4, "frequency_cm-1": 59, "speed_km_per_s": 6.3, "lifetime_ps": 29, "percent_of_heat": 1.8}, {"branch": 3, "at": "q = (1/9, 1/9, 1/5)", "equivalent_wavevectors": 8, "frequency_cm-1": 62, "speed_km_per_s": 5.3, "lifetime_ps": 24, "percent_of_heat": 1.7}, {"branch": 1, "at": "q = (1/9, 0, 1/5)", "equivalent_wavevectors": 4, "frequency_cm-1": 23, "speed_km_per_s": 2.7, "lifetime_ps": 120, "percent_of_heat": 1.3}, {"branch": 1, "at": "q = (1/9, 1/9, 1/5)", "equivalent_wavevectors": 8, "frequency_cm-1": 28, "speed_km_per_s": 2.6, "lifetime_ps": 68, "percent_of_heat": 1.2}], "heat_capacity_weighted_anharmonic_linewidth_percent_of_frequency": 1.3, "cubic_forces_at_classical_thermal_displacements_percent_of_harmonic": 14, "four_phonon_percent_of_heat_carrying_phonons_scattering": 3, "tunnelling_percent_of_conductivity": 2}, "structure": {"cell": {"a": 6.013, "b": 6.079, "c": 8.602}, "sites": [["Ni", "4c", 0.25, 0.25, 0.25], ["Te", "4a", 0, 0, 0], ["O", "8h", 0, 0.0224, 0.2174], ["O", "8i", 0.2192, 0.25, 0.0024]], "relaxed_in": "r²SCAN+U (U = 2.4 eV on Ni)", "starting_structure": "a calculated one from the Alexandria database"}, "ground_state": {"method": "r²SCAN+U", "program": "dft", "energy_above_hull_meV_per_atom": 169, "magnetic_order": "antiferromagnetic"}, "notes_on_the_results": {"notes": ["The conductivity would be 3% higher without four-phonon scattering, and unchanged in the relaxation-time approximation.", "Our own correction for the longest sound waves, which phono3py's mesh samples poorly, gives 10% of the conductivity.", "The grains' walls are taken to scatter every phonon. The conductivity in grains includes 0.26 W/(m K) of tunnelling, which was calculated again with the walls' scattering added to the modes' widths. The values by axis within one grain include tunnelling.", "By the fitted force constants, the lowest optical mode at Γ is 104 cm⁻¹, with 68% of its kinetic energy on Te, 21% on Ni and 11% on O; and the lowest mode of the waves that double the cell, at q = (1/2, 0, 1/2), is 49 cm⁻¹, moving the atoms mostly along b, with 64% of its kinetic energy on Te, 22% on O (13% on O2) and 14% on Ni. A mode can be low because its atoms are heavy, so these shares needn't show which atom is held most loosely.", "A separate calculation of its harmonic spectrum, by frozen waves, found no imaginary mode at its own wavevectors.", "The remaining notes are on the crystal's structure and ground state.", "The crystal lies 169 meV per atom above another structure of this formula, one from the Materials Project in space group P2_1/c."]}, "run_times": {"this_property": ["Drawing of randomly displaced supercells: 2 s on 4 vCPUs (AMD EPYC).", "r²SCAN+U single point, 62 runs (spin-polarised): from 18 s (96 atoms, 4 k-points) to 4.3 min (120 atoms, 6 k-points) on 16 vCPUs, summing to 86 min.", "PBEsol+U single point (24 atoms, 36 k-points, spin-polarised): 23 s on 4 vCPUs (Intel Xeon).", "PBEsol+U single point (24 atoms, 108 k-points, spin-polarised): 14 s on 16 vCPUs (Intel Xeon).", "PBEsol+U relaxation (24 atoms, 36 k-points, spin-polarised, 5 steps): 12 s on 16 vCPUs (Intel Xeon).", "PBEsol+U single point with band energies, 2 runs (24 atoms, 108 k-points, spin-polarised): 17 s (bands at 15 k-points) and 37 s (bands at 72 k-points) on 16 vCPUs (Intel Xeon).", "PBEsol+U DFPT permittivity and Born charges with their ground state (24 atoms, 72 k-points, further k-points of its own for the field's response, spin-polarised): 97 s on 16 vCPUs (Intel Xeon).", "phono3py and FourPhonon, phonon Boltzmann transport with three-phonon scattering and randomly sampled four-phonon processes, after a fit of force constants to given forces (12 atoms, 810 three-phonon q-points): 6.4 min on 16 vCPUs (AMD EPYC).", "Together these used 25 vCPU-hours."]}}